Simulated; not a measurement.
{"formula": "YbPtP", "space_group": "P-6m2", "property": "electric field gradients and quadrupole couplings", "method": {"name": "r²SCAN", "program": "dft", "known_error": "In our tests on 74 crystals, none a known magnet or with a U, 83 quadrupole couplings lay typically 10% from the measured ones, but small ones can be far off, and in four salts with nearly degenerate d orbitals Fe's Mössbauer splittings were mostly 1.6 to 3 times too large."}, "notes": ["The gradients are for atoms at rest. Vzz is the tensor's principal value of largest size.", "Spin–orbit coupling is left out, which can move the gradients at and beside Yb and Pt. In our tests it moved some heavy elements' by next to nothing, and Bi's in Bi₂Se₃ by over half.", "The gradients are those of the magnetic state, whose order, uneven filling of the orbitals or slight distortion can give a site a gradient or an asymmetry that the structure's symmetry forbids. Where it makes a site's atoms differ, the largest is given.", "The remaining notes are on the crystal's structure and ground state.", "A real form can lie above another if it is made at high pressure or temperature. DFT can also misrank two forms, as r²SCAN puts rutile above anatase, and hcp Co above bcc.", "r²SCAN binds trivalent Yb too weakly, by about 0.6 eV for each Yb atom beyond its usual error, and divalent YbCl₂ by 0.4, in our tests against measurement. It also puts Yb's filled 4f levels too high, which narrows the gap of a compound of divalent Yb or closes it."], "caution": "The crystal's structure or ground state is in some doubt; see the notes after the results.", "structure": {"cell": {"a": 4.072, "c": 3.994}, "sites": [["Yb", "1a", 0, 0, 0], ["Pt", "1d", "1/3", "2/3", 0.5], ["P", "1f", "2/3", "1/3", 0.5]], "relaxed_in": "r²SCAN", "starting_structure": "a calculated one from the Materials Project"}, "values": {"sites": {"Yb": {"Vzz_1e21_V_per_m2": null}, "Pt": {"Vzz_1e21_V_per_m2": null}, "P": {"Vzz_1e21_V_per_m2": -3.39, "asymmetry": 0.02, "Vzz_axis": "along c"}}}, "ground_state": {"method": "r²SCAN", "program": "dft", "energy_above_hull_meV_per_atom": 12, "magnetic_order": "antiferromagnetic"}, "notes_on_the_results": {"notes": ["In 10²¹ V/m², Vzz comes out as −3.95 (asymmetry 0.01) at Yb. That isn't given as a value, since the f shell may be partly filled, and this calculation can't be relied on for which of its orbitals are filled.", "In 10²¹ V/m², Vzz comes out as +36.0 (asymmetry 0.02) at Pt. That isn't given as a value, since it's what is left of large parts that cancel, on which our codes have disagreed.", "By Löwdin's projections, P's p orbital along the axis of Vzz holds 1.37 electrons, and the two across it 1.20 each on average. These counts move charge from anions to cations, so they compare only between sites with like neighbours, and to about 0.03 electron. In our tests an imbalance of under 0.2 electron followed the gradient poorly.", "The remaining notes are on the crystal's structure and ground state.", "The crystal lies 12 meV per atom above another structure of this formula, one from OQMD in space group I4_1md.", "DFT often gives a metal weak moments that the real one lacks, so this one's may not be real.", "Spin–orbit coupling takes the ground state's density of states at the Fermi level from 1.34 to 2.79 per eV per atom. So large a change may come from a sharp peak, and is then unreliable.", "Spin–orbit coupling takes the ground state's largest spin moment from 0.34 to 0.12 μB."]}, "run_times": {"this_property": ["r²SCAN single point with electric field gradients, 2 runs (6 atoms, spin-polarised): 2.6 min (1,536 k-points) and 4.7 min (3,360 k-points) on 16 vCPUs (AMD EPYC).", "r²SCAN single point (6 atoms, 720 k-points, spin-polarised): 1.9 min on 4 vCPUs (AMD EPYC).", "Together these used 2.1 vCPU-hours."]}}